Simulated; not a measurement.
{"formula": "HfTeSe", "space_group": "C2/m", "property": "phonon spectrum", "method": {"name": "harmonic phonons by finite displacements in r²SCAN+rVV10", "program": "The DFT code for the forces and phonopy 4.13 for the interpolation, with our own scripts for the force constants and sums", "known_error": "In our tests on crystals that r²SCAN makes metals without moments, the entropy at 298 K was typically 2% from the measured one and at worst 13% too low (13 crystals), the highest optical frequency at Γ, without any longitudinal shift, typically 4% and at worst 14% (14), and the zone's boundary wasn't tested."}, "notes": ["The force constants are from frozen waves at 6 distinct wavevectors, on a superlattice that is at least 7 Å across. The softest waves were calculated again with more k-points.", "The electrons are smeared by 0.15 eV, which weakens any anomaly that comes from the Fermi surface.", "The sums over the modes are given whether or not the crystal survives to each temperature, and leave out anharmonicity, thermal expansion and the electrons' part.", "The k-points can move a metal's low modes far: in our tests a denser mesh raised one by half in one metal, and made a large imaginary one real in another.", "An instability that the Fermi surface causes between the calculated wavevectors could be missed, as could a weak one to a uniform strain.", "The Debye temperature is that of a Debye spectrum with the same mean frequency, and can lie far from the usual one, which rests on the sound waves.", "The dispersion's lines are in the reciprocal axes of the conventional cell, and run from Γ up to the wave that doubles the primitive cell. A point with * is interpolated, which is least sure for the lowest branches, and can make a real mode imaginary. On a superlattice under 10 Å across, a low mode with * can be off by half or more, as one was in our test of HfVGe.", "Wavevectors q are in the reciprocal axes of the conventional cell.", "The values leave out spin–orbit coupling."], "caution": "Some of these results are doubtful; see the notes after them.", "values": {"has_imaginary_modes": false, "highest_frequency_cm-1": 213, "optical_frequencies_at_gamma_cm-1": [57, 68, 88, 92, 100, 100, 121, 144, 148, 154, 163, 170, 173, 200, 206], "frequencies_at_zone_boundary_cm-1": {"q = (1, 0, 0)": [18, 20, 36, 60, 69, 89, 92, 101, 102, 119, 144, 145, 154, 160, 170, 172, 203, 213], "q = (0, 0, 1/2)": [30, 41, 45, 51, 72, 82, 94, 95, 126, 148, 153, 154, 157, 157, 172, 193, 197, 198], "q = (1, 0, 1/2)": [42, 42, 48, 54, 75, 82, 93, 95, 128, 147, 148, 154, 154, 155, 172, 188, 201, 203], "q = (1/2, 1/2, 0)": [55, 57, 78, 81, 98, 99, 121, 121, 135, 137, 142, 144, 165, 165, 185, 185, 193, 194], "q = (1/2, 1/2, 1/2)": [57, 61, 66, 67, 96, 98, 99, 100, 125, 126, 144, 145, 159, 159, 180, 181, 198, 199]}, "dispersion_cm-1": {"(ζ, 0, 0)": {"ζ = 0": [0, 0, 0, 57, 68, 88, 91, 100, 100, 121, 144, 148, 154, 163, 170, 173, 200, 206], "ζ = 1/4*": [7, 8, 14, 58, 69, 88, 92, 99, 101, 121, 144, 148, 154, 162, 170, 173, 200, 207], "ζ = 1/2*": [13, 14, 25, 59, 69, 88, 92, 99, 102, 120, 144, 147, 154, 161, 170, 172, 201, 210], "ζ = 3/4*": [17, 19, 33, 60, 69, 88, 92, 100, 102, 119, 144, 146, 154, 160, 170, 172, 202, 212], "ζ = 1": [18, 20, 36, 60, 69, 89, 92, 101, 102, 119, 144, 145, 154, 160, 170, 172, 203, 213]}, "(0, ζ, 0)": {"ζ = 0": [0, 0, 0, 57, 68, 88, 91, 100, 100, 121, 144, 148, 154, 163, 170, 173, 200, 206], "ζ = 1/4*": [38, 44, 58, 81, 94, 98, 107, 110, 119, 119, 143, 151, 163, 169, 171, 173, 194, 196], "ζ = 1/2*": [55, 57, 79, 80, 98, 99, 120, 121, 135, 137, 142, 144, 165, 165, 184, 185, 193, 194], "ζ = 3/4*": [42, 47, 59, 79, 93, 99, 109, 112, 119, 120, 145, 151, 163, 168, 170, 173, 197, 198], "ζ = 1": [18, 20, 36, 60, 69, 89, 92, 101, 102, 119, 144, 145, 154, 160, 170, 172, 203, 213]}, "(0, 0, ζ)": {"ζ = 0": [0, 0, 0, 57, 68, 88, 91, 100, 100, 121, 144, 148, 154, 163, 170, 173, 200, 206], "ζ = 1/8*": [6, 14, 25, 55, 67, 89, 92, 96, 110, 122, 145, 150, 154, 162, 165, 179, 200, 205], "ζ = 1/4*": [14, 27, 47, 51, 63, 90, 91, 94, 123, 131, 146, 154, 154, 160, 165, 185, 201, 203], "ζ = 3/8*": [24, 38, 45, 57, 64, 85, 93, 95, 125, 147, 147, 154, 156, 158, 169, 190, 197, 202], "ζ = 1/2": [30, 41, 45, 51, 72, 82, 94, 95, 126, 148, 153, 154, 157, 157, 172, 193, 197, 198]}}, "density_of_states": {"bin_width_cm-1": 20, "percent_of_modes": [0, 3, 12, 7, 13, 12, 8, 15, 16, 12, 2]}, "mean_frequency_cm-1": 124, "mean_frequency_by_element_cm-1": {"Hf": 103, "Te": 113, "Se": 155}, "debye_temperature_of_the_mean_frequency_K": 237, "widest_gap_cm-1": 0, "zero_point_energy_meV_per_atom": 23.0, "vibrational_free_energy_meV_per_atom": {"50 K": 22, "100 K": 16, "200 K": -10, "298 K": -47, "600 K": -204, "1000 K": -473}, "vibrational_entropy_J_per_K_mol_atoms": {"50 K": 6.2, "100 K": 16.6, "200 K": 31.4, "298 K": 40.9, "600 K": 58.0, "1000 K": 70.7}, "isochoric_heat_capacity_J_per_K_mol_atoms": {"50 K": 10.6, "100 K": 18.9, "200 K": 23.2, "298 K": 24.1, "600 K": 24.7, "1000 K": 24.9}, "isochoric_specific_heat_at_298_K_J_per_g_K": 0.188, "mean_on_site_force_constant_N_per_m": {"Hf": 140, "Te": 107, "Se": 120}, "rms_displacement_along_one_axis_at_298_K_Å": {"Hf": 0.099, "Te": 0.095, "Se": 0.094}, "rms_displacement_along_one_axis_at_0_K_Å": {"Hf": 0.035, "Te": 0.037, "Se": 0.041}, "rms_displacement_by_axis_at_298_K_Å": {"Hf": {"a": 0.115, "b": 0.086, "c": 0.089}, "Te": {"a": 0.101, "b": 0.09, "c": 0.095}, "Se": {"a": 0.103, "b": 0.085, "c": 0.093}}}, "structure": {"cell": {"a": 14.508, "b": 3.871, "c": 6.683, "beta": 115.22}, "sites": [["Hf", "4i", 0.2502, 0, 0.2592], ["Te", "4i", 0.1137, 0, 0.7936], ["Se", "4i", 0.3649, 0, 0.6938]], "relaxed_in": "r²SCAN+rVV10", "starting_structure": "a calculated one from the Alexandria database"}, "ground_state": {"method": "r²SCAN+rVV10", "program": "dft", "energy_above_hull_meV_per_atom": 4, "magnetic_order": "none"}, "notes_on_the_results": {"notes": ["The zone's boundary is listed only where a wave doubles the cell. The softest mode there has 48% of its kinetic energy on Hf, 31% on Te and 20% on Se, and moves the atoms mostly along c.", "The spectrum has no gap wider than 6 cm⁻¹.", "The displacements are rough, since they rest on long waves that slide layers, chains or molecules past one another.", "It's calculated as a metal, without LO–TO splitting, so if the real crystal has a gap, the top of each band of modes may be too low.", "The remaining notes are on the crystal's structure and ground state.", "In r²SCAN+rVV10, a gap as narrow as this crystal's is often half the real one, or less.", "Spin–orbit coupling takes the ground state's density of states at the Fermi level from 0.00 to 0.04 per eV per atom."]}, "run_times": {"this_property": ["r²SCAN+rVV10 single point, 56 runs: from 11 s (6 atoms, 512 k-points) to 78 s (12 atoms, 640 k-points) on 16 vCPUs (AMD EPYC), summing to 39 min.", "phonopy, phonon spectrum and thermal properties from given force constants (6 atoms): 2 s on 4 vCPUs (AMD EPYC).", "phonopy, phonon density of states from given force constants (6 atoms): 2 s on 4 vCPUs (AMD EPYC).", "phonopy, phonon dispersion from given force constants (6 atoms): 2 s on 4 vCPUs (AMD EPYC).", "Together these used 10 vCPU-hours."]}}